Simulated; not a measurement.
{"formula": "CsCrBr3", "space_group": "C2/c", "property": "band gap", "method": {"name": "HSE06, without phonons or spin–orbit coupling", "program": "dft", "known_error": "In our tests on 44 magnetic insulators of 3d metals, HSE06 missed the measured gap, mostly an edge of absorption, by 0.7 eV on average, and was usually too wide."}, "notes": ["HSE06's band edges were sought on its k-mesh, at points where the ground state's bands lie at or near their edges, and where its own levels pointed to a narrower gap. So a place that symmetry doesn't fix is usually taken from those bands, and is only rough.", "Excitations within a partly filled d shell can absorb light far below this gap.", "Coordinates of k are in the reciprocal axes of the conventional cell.", "The remaining notes are on the crystal's structure and ground state.", "r²SCAN+U+rVV10 can choose the wrong magnetic order, or give one to a crystal that really has none.", "With a U, an order of the d orbitals can distort a crystal far more than it really does."], "structure": {"cell": {"a": 7.595, "b": 12.89, "c": 6.448, "beta": 92.05}, "sites": [["Cs", "4e", 0, 0.3364, 0.25], ["Cr", "4a", 0, 0, 0], ["Br", "4e", 0, 0.8428, 0.25], ["Br", "8f", 0.2474, 0.0852, 0.2187]], "relaxed_in": "r²SCAN+U+rVV10 (U = 1 eV on Cr)", "starting_structure": "a measured one from the Crystallography Open Database"}, "values": {"band_gap_eV": 2.8, "gap_type": "indirect", "valence_top_at": "zone-boundary point k = (0, 0, 0.5)", "conduction_bottom_at": "zone-boundary point k = (0.5, 0.5, 0)", "least_direct_gap_eV": 2.85, "least_direct_gap_at": "near k = (0.45, 0.53, 0.22)", "sizes_of_the_largest_moments_within_atomic_spheres_μB": {"Cr": 3.55}}, "ground_state": {"method": "r²SCAN+U+rVV10", "program": "dft", "energy_above_hull_meV_per_atom": 0, "band_gap_eV": 1.28, "magnetic_order": "antiferromagnetic"}, "notes_on_the_results": {"notes": ["The remaining notes are on the crystal's structure and ground state.", "The crystal's relaxation began in space group P6_3mc with 10 atoms in the primitive cell, and didn't keep that symmetry."]}, "run_times": {"this_property": ["HSE06 single point with band energies (10 atoms, 24 k-points, bands at 4 k-points, spin-polarised): 56 s on 16 vCPUs (AMD EPYC)."]}}